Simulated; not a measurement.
{"formula": "K4InNp3Se8", "space_group": "R-3m", "property": "orbital make-up of the electronic states", "method": {"name": "r²SCAN+rVV10, with Löwdin's projections of the states", "program": "our DFT code", "known_error": "In our tests on 61 crystals, our DFT code and VASP agreed within 0.05 eV on a centre and 1 point on a share nine times in ten, but another choice of orbitals often changes a share by 10 to 60% of itself, and typically moves a centre by 0.1 eV, or by 0.3 for an early metal's d and 0.7 for a metal's p."}, "notes": ["Our DFT code projects the states on free atoms' orbitals, made orthogonal by Löwdin's method, and our own script averages over energy, so counts and shares are approximate.", "A shell's centre is the mean energy of the middle 80% of its filled states, over all its element's atoms, and its marks are the means around their 10% and 90% points. Its count includes its share of the bonds, so a formally empty shell has one too.", "Energies are from the Fermi level, and states are counted down to −12 eV, or −17 for K 3p, In 5s, In 5p, Np 6d and Se 4p. A shell may have gaps between its marks, so its centre is a mean and needn't be a level. Weight in a distant band can pull a mark far out, and the centre too.", "In reality the 5f states of Np are much changed by spin–orbit coupling and by correlation, which are left out, so their figures are only a rough guide.", "Densities of states are of both spins, and are converged to about 5%, except beside narrow peaks and in dips. Those at the Fermi level are averaged over about 0.1 eV, so beside a steep edge they take in its tail.", "The empty d shell of K isn't projected on, though those of Ca, Sr and Ba are. So the other atoms' figures take in part of that weight, and can read up to about a fifth higher than they would beside one of those three.", "The rest of the states lies in shells that aren't named, such as most elements' outer s, or in no orbital, as between the atoms. Most metals' empty p shells aren't projected on, so their neighbours' counts and shares take in part of that weight.", "The d shell of Np is wide enough to take in part of the neighbours' states, so its weight in the filled states and at the Fermi level can be too high.", "These states are calculated without spin–orbit coupling, which would split In 5p and Se 4p.", "The remaining notes are on the crystal's structure and ground state.", "A partly filled 5f shell has several states in r²SCAN, and a calculation can end in one that is up to 0.1 eV per atom above the lowest, with another gap and another ranking of the magnetic orders.", "The ground state's moments on neptunium are the spins alone, without the orbital moments that spin–orbit coupling brings. The real moments on neptunium, and their order, may be quite different, or they may vanish.", "r²SCAN puts the filled 5f levels of neptunium too high and the empty ones too low, which can close a gap, and then makes its magnetic order unreliable.", "r²SCAN+rVV10 can give a metal moments that are too large, or that the real one lacks, and can choose the wrong order."], "caution": "Some of these results are doubtful; see the notes after them.", "values": {"filled_shells": {"K 3p": {"electrons_per_atom": 6.0, "centre_eV": -14.3, "lower_mark_eV": -14.6, "upper_mark_eV": -14.0}, "In 5s": {"electrons_per_atom": 1.0, "centre_eV": -6.04, "lower_mark_eV": -10.5, "upper_mark_eV": -3.1}, "In 5p": {"electrons_per_atom": 1.5, "centre_eV": null, "lower_mark_eV": null, "upper_mark_eV": -3.1}, "Np 6d": {"electrons_per_atom": 1.9, "centre_eV": null, "lower_mark_eV": null, "upper_mark_eV": -2.0}, "Np 5f": {"electrons_per_atom": 4.2, "centre_eV": -0.49, "lower_mark_eV": -1.7, "upper_mark_eV": -0.2}, "Se 4p": {"electrons_per_atom": 4.8, "centre_eV": -2.64, "lower_mark_eV": -3.9, "upper_mark_eV": -1.8}}, "states_at_the_fermi_level_per_eV_per_atom": 0.11, "mean_states_per_eV_per_atom_in_ranges_from_the_fermi_level": {"−1.5 to 0 eV": 0.5, "−0.3 to 0 eV": 0.85, "0 to 0.3 eV": 0.046, "0 to 1.5 eV": 0.19}, "shares_at_the_fermi_level_percent": {"Np 5f": 78, "Se 4p": 16, "Np 6d": 3, "In 5s": 2, "the rest": 2}, "states_at_the_fermi_level_per_eV_per_atom_of_its_element": {"In 5s": 0.036, "In 5p": 0.003, "Np 6d": 0.015, "Np 5f": 0.45, "Se 4p": 0.035}}, "structure": {"cell": {"a": 8.525, "c": 22.619}, "sites": [["K", "3a", 0, 0, 0], ["K", "9e", 0.5, 0, 0], ["In", "3b", 0, 0, 0.5], ["Np", "9d", 0.5, 0, 0.5], ["Se", "6c", 0, 0, 0.2379], ["Se", "18h", 0.1719, 0.8281, 0.0974]], "relaxed_in": "r²SCAN+rVV10", "starting_structure": "a calculated one from the Alexandria database"}, "ground_state": {"method": "r²SCAN+rVV10", "program": "our DFT code", "energy_above_hull_meV_per_atom": 35, "magnetic_order": "ferromagnetic", "kind_of_order_is_decided_in_this_method": false}, "notes_on_the_results": {"notes": ["Part of In 5p lies far down, among the s bands, which pull its lower mark down to −12.8 eV, and can pull its centre too, which comes out at −5.84 eV, so neither is given as a value.", "Part of Np 6d lies far down, among the s bands, which pull its lower mark down to −12.7 eV, and can pull its centre too, which comes out at −4.18 eV, so neither is given as a value.", "Averaged over about 0.1 eV, the curve that gives the ranges' means has 0.244 at its own Fermi level, so the figures at the Fermi level depend much on how the states are smeared and sampled.", "Within 1.5 eV of the Fermi level the density of states, per eV and atom and averaged over about 0.1 eV, is highest (1.59) at −0.50 eV. It stays above half of that from −0.62 to −0.12 eV. Unaveraged, it is under 0.002, as in a gap or a very light band, from about −1.46 to −0.61 eV.", "The remaining notes are on the crystal's structure and ground state.", "The magnetic order is undecided, since the lowest states are too close to rank with confidence.", "The ground state's bands, in r²SCAN+rVV10, touch or overlap only slightly, and that functional can close a real gap.", "Spin–orbit coupling takes the ground state's density of states at the Fermi level from 0.11 to 0.24 per eV per atom."]}, "run_times": {"this_property": ["Our DFT code, r²SCAN+rVV10 single point with density of states (16 atoms, 5×5×5 k-mesh, 10×10×10 k-mesh for the density of states, spin-polarised): 5.6 min on 16 vCPUs (AMD EPYC)."]}}